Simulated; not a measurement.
{"formula": "FeWO4", "space_group": "P2/c", "property": "relaxed structure and ground state", "method": {"name": "revPBE", "program": "dft", "in_general": "The crystal is relaxed with density functional theory in a plane-wave PAW code, using revPBE, a GGA functional, with spin. DFT starts from a learned potential's guess (PET-MAD or PET-OMat) where that lies near the starting structure, and from the starting structure too where the guess goes far. A few collinear magnetic orders are tried wherever a moment survives, and the relaxation keeps the starting symmetry unless such an order lowers it. All this is at 0 K, for perfectly ordered crystals, without zero-point energy, spin–orbit coupling, a Hubbard U or long-range dispersion forces.", "caveats": ["The ground state's runs didn't search the filling of the open d or f shell, so a state of lower energy, perhaps with a gap, may have been missed."]}, "structure": {"cell": {"a": 4.775, "b": 5.79, "c": 5.007, "beta": 89.4}, "sites": [["Fe", "2e", 0, 0.1528, 0.25], ["W", "2f", 0.5, 0.6749, 0.25], ["O", "4g", 0.2454, 0.1295, 0.6042], ["O", "4g", 0.2847, 0.3883, 0.0704]], "relaxed_in": "revPBE", "starting_structure": "a measured one from the Crystallography Open Database", "before_relaxation": {"space_group": "P2/c", "cell": {"a": 4.73, "b": 5.703, "c": 4.952, "beta": 90}, "sites": [["Fe", "2e", 0, 0.1744, 0.25], ["W", "2f", 0.5, 0.6799, 0.25], ["O", "4g", 0.2462, 0.1256, 0.6096], ["O", "4g", 0.2841, 0.395, 0.066]]}}, "values": {"volume_Å3_per_atom": 11.53, "density_g_per_cm3": 7.29, "formation_energy_eV_per_atom": -1.634, "band_gap_eV": 0.08, "least_direct_gap_eV": 0.1, "magnetic_order": "antiferromagnetic", "net_spin_moment_μB_per_formula_unit": 0.0, "largest_atomic_spin_moment_μB": 3.36}, "measured": ["Measured at an unlisted temperature: a = 4.730 Å, b = 5.703 Å, c = 4.952 Å and β = 90.00° (Zeitschrift für Kristallographie 124, 192, 1967; COD 9008124). The relaxed volume is 3.6% larger. In the measured cell, the relaxed fractional coordinates put every atom within 0.13 Å of its measured place."], "notes_on_the_results": {"notes": ["Relaxed FeWO₄: space group P2/c, 12 atoms in the primitive cell, 11.53 Å³ per atom, 7.29 g/cm³", "Neighbours: Fe has 6 O (2 at 2.12 and 4 at 2.14 Å) [FeO₆ octahedron, angles 80 to 100°]. W has 6 O (2 at 1.82, 2 at 1.93 and 2 at 2.15 Å) [WO₆ octahedron, uneven bonds, angles 76 to 103°]. O1 has 1 W at 1.82 Å and 2 Fe at 2.14 Å. O2 has 2 W at 1.93 and 2.15 Å and 1 Fe at 2.12 Å. The shortest Fe–Fe distance is 3.07 Å, W–W 3.22 Å and Fe–W 3.58 Å.", "Formation energy: −1.634 eV per atom, from ferromagnetic bcc Fe (space group Im-3m), bcc W (space group Im-3m) and O₂ molecules.", "Magnetism: antiferromagnetic, with no net moment. Spins are parallel out to 4.74 Å, and opposed in all of the Fe–Fe pairs at 4.77 Å and in none at 5.01 Å. The spins form alternating (100) layers, 4.8 Å apart. The moments within atomic spheres, whose radii are about 0.4 of each atom's shortest bond and so grow with it, are Fe ±3.36, O1 ±0.05 μB.", "This is the lowest state found from 13 collinear starts. On the structure relaxed from parallel spins, rougher runs with fewer k-points give the states these energies in meV per Fe, by the share of Fe–Fe pairs that are opposed: this order (none at 3.07 Å, none at 4.74 Å, all at 4.77 Å and none at 5.79 Å), −11.6; none at 3.07 Å, all at 4.74 Å, all at 4.77 Å and all at 5.79 Å, −5.6; none at 3.07 Å, all at 4.74 Å, none at 4.77 Å and all at 5.79 Å, −5.0; parallel, 0; all at 3.07 Å, all at 4.74 Å, none at 4.77 Å and none at 5.79 Å, +67. With the full k-points, and relaxed only where that promised a gain, this state lies 11.7 meV per Fe below parallel spins. Relaxing this order promised next to no gain, so its structure is the one to which the parallel start relaxed. The list leaves out further states, from +30 up.", "Band gap (revPBE): 0.08 eV, indirect. The least direct gap is 0.10 eV. That is in the zone of the magnetic cell, which is twice as large as the crystal's primitive cell and folds its bands."]}, "run_times": {"this_calculation": ["revPBE single point, 8 runs (12 atoms): from 7 s (150 k-points, light settings) to 57 s (150 k-points, spin-polarised, light settings) on 4 vCPUs (Intel Xeon), summing to 3.5 min.", "revPBE single point, 15 runs (spin-polarised): from 4 s (24 atoms, 72 k-points, light settings) to 63 s (24 atoms, 336 k-points) on 16 vCPUs (AMD EPYC), summing to 4.5 min.", "revPBE relaxation, 2 runs (spin-polarised): 2.1 min (12 atoms, 300 k-points, 10 steps) and 4.4 min (24 atoms, 144 k-points, 13 steps) on 16 vCPUs.", "revPBE single point with band energies, 2 runs (24 atoms, 336 k-points, spin-polarised): 47 s (bands at 25 k-points) and 91 s (bands at 245 k-points) on 16 vCPUs (AMD EPYC).", "Together these used 3.8 vCPU-hours."]}}